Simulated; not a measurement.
{"formula": "C8H15N3O3S", "space_group": "P-1", "property": "spin–orbit splittings at the band edges", "method": {"name": "r²SCAN with spin–orbit coupling", "program": "dft", "known_error": "In our tests on 11 semiconductors with no atom heavier than tellurium, r²SCAN's split-off energies were typically 5% under the measured ones (in Carrier and Wei, arXiv:cond-mat/0403409), while its gaps are usually too narrow, and its spin splittings have had only one test against measurement (Sakano et al., arXiv:1205.3005)."}, "notes": ["The bands, and so the gap, were made self-consistent with spin–orbit coupling, with no atom moved.", "The crystal has an inversion, which with time reversal keeps every level twofold, so no band's spins are split.", "Coordinates of k are in the reciprocal axes of the conventional cell.", "The remaining notes are on the crystal's structure and ground state.", "In a crystal of molecules, the gap in r²SCAN+rVV10 was typically 35 to 45% narrower than by G₀W₀ in our tests."], "values": {"r²SCAN_gap_without_the_coupling_eV": 3.25, "r²SCAN_gap_with_the_coupling_eV": 3.25, "valence_top_at": "zone-boundary point k = (0.5, 0, 0.5)", "conduction_bottom_at": "near k = (0.42, −0.08, 0)", "valence_spin_splitting_meV": 0, "valence_spin_splitting_coefficient_α_eV_Å": 0, "conduction_spin_splitting_meV": 0, "conduction_spin_splitting_coefficient_α_eV_Å": 0}, "structure": {"cell": {"a": 7.373, "b": 8.686, "c": 8.971, "alpha": 72.6, "beta": 85.48, "gamma": 76.1}, "sites": [["C", "2i", 0.0064, 0.0398, 0.2578], ["C", "2i", 0.0067, 0.821, 0.6734], ["C", "2i", 0.1096, 0.7967, 0.154], ["C", "2i", 0.1356, 0.0061, 0.7909], ["C", "2i", 0.1442, 0.3474, 0.4392], ["C", "2i", 0.1788, 0.2079, 0.363], ["C", "2i", 0.3207, 0.3844, 0.4835], ["C", "2i", 0.3384, 0.931, 0.7866], ["H", "2i", 0.09, 0.8431, 0.5653], ["H", "2i", 0.0612, 0.4588, 0.3587], ["H", "2i", 0.085, 0.7066, 0.7537], ["H", "2i", 0.0559, 0.3161, 0.5428], ["H", "2i", 0.1213, 0.6123, 0.0548], ["H", "2i", 0.1703, 0.1916, 0.8861], ["H", "2i", 0.2605, 0.2395, 0.255], ["H", "2i", 0.262, 0.0941, 0.4411], ["H", "2i", 0.336, 0.6224, 0.1165], ["H", "2i", 0.2875, 0.488, 0.5341], ["H", "2i", 0.3606, 0.8116, 0.7636], ["H", "2i", 0.4048, 0.9121, 0.8973], ["H", "2i", 0.409, 0.0119, 0.6955], ["H", "2i", 0.4108, 0.4169, 0.3819], ["H", "2i", 0.4019, 0.2781, 0.5703], ["O", "2i", 0.1579, 0.4316, 0.9367], ["O", "2i", 0.3943, 0.2479, 0.8899], ["O", "2i", 0.4214, 0.4996, 0.8571], ["N", "2i", 0.0752, 0.1414, 0.8492], ["N", "2i", 0.195, 0.6693, 0.104], ["N", "2i", 0.3249, 0.3939, 0.8944], ["S", "2i", 0.2209, 0.9102, 0.2302]], "relaxed_in": "r²SCAN+rVV10", "starting_structure": "a measured one from the Crystallography Open Database"}, "ground_state": {"method": "r²SCAN+rVV10", "program": "dft", "energy_above_hull_meV_per_atom": 269, "magnetic_order": "none"}, "notes_on_the_results": {"notes": ["Without the coupling, neither edge is a threefold level that lies clear of the other bands, so no split-off energy is given.", "The remaining notes are on the crystal's structure and ground state.", "Its volume ends 8% smaller than in the measured structure from which it began. The calculation leaves out thermal and zero-point expansion."]}, "run_times": {"this_property": ["r²SCAN single point, 2 runs (60 atoms): 9 s (18 k-points) and 11 s (80 k-points) on 16 vCPUs.", "r²SCAN single point with band energies, 2 runs (60 atoms, 18 k-points): 21 s (bands at 108 k-points) and 29 s (bands at 45 k-points) on 16 vCPUs (Intel Xeon).", "r²SCAN+SOC single point with band energies (60 atoms, 18 k-points, with a search for the band edges over many further k-points): 26 s on 16 vCPUs (Intel Xeon).", "Together these used 26 vCPU-minutes."]}}